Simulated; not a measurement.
{"formula": "La2Ag3Al5", "space_group": "P-4m2", "property": "electric field gradients and quadrupole couplings", "method": {"name": "r²SCAN", "program": "dft", "known_error": "In our tests on 74 crystals, 83 quadrupole couplings of various elements lay typically 10% from the measured ones, and within 25% four times in five, though small ones can be far off."}, "notes": ["The gradients are for atoms at rest. Vzz is the tensor's principal value of largest size. A coupling is the size of eQVzz/h, for the isotope's tabulated quadrupole moment Q (Stone, IAEA, INDC(NDS)-0833, 2021). A site's number counts its element's sites in the structure's order."], "caution": "Some of these results are doubtful; see the notes after them.", "structure": {"cell": {"a": 4.378, "c": 11.248}, "sites": [["La", "2g", 0, 0.5, 0.2615], ["Ag", "1a", 0, 0, 0], ["Ag", "2g", 0, 0.5, 0.8595], ["Al", "1b", 0.5, 0.5, 0], ["Al", "1c", 0.5, 0.5, 0.5], ["Al", "1d", 0, 0, 0.5], ["Al", "2g", 0, 0.5, 0.6352]], "relaxed_in": "r²SCAN", "starting_structure": "a calculated one from the Alexandria database"}, "values": {"sites": {"La": {"Vzz_1e21_V_per_m2": 4.43, "asymmetry": 0.57, "isotope": "139La", "quadrupole_coupling_size_MHz": 22.1, "highest_NQR_line_MHz": 4.57}, "Ag1": {"Vzz_1e21_V_per_m2": 1.73, "asymmetry": 0.0}, "Ag2": {"Vzz_1e21_V_per_m2": 3.82, "asymmetry": 0.46}, "Al1": {"Vzz_1e21_V_per_m2": -1.5, "asymmetry": 0.0, "Vzz_axis": "along c", "isotope": "27Al", "quadrupole_coupling_size_MHz": 5.3, "highest_NQR_line_MHz": 1.59}, "Al2": {"Vzz_1e21_V_per_m2": -1.94, "asymmetry": 0.0, "Vzz_axis": "along c", "isotope": "27Al", "quadrupole_coupling_size_MHz": 6.87, "highest_NQR_line_MHz": 2.06}, "Al3": {"Vzz_1e21_V_per_m2": -1.91, "asymmetry": 0.0, "Vzz_axis": "along c", "isotope": "27Al", "quadrupole_coupling_size_MHz": 6.76, "highest_NQR_line_MHz": 2.03}, "Al4": {"Vzz_1e21_V_per_m2": 0.11, "asymmetry": 0.43, "Vzz_axis": "at right angles to c", "isotope": "27Al", "quadrupole_coupling_size_MHz": 0.377, "highest_NQR_line_MHz": 0.109}}}, "ground_state": {"method": "r²SCAN", "program": "dft", "energy_above_hull_meV_per_atom": 87, "magnetic_order": "none"}, "notes_on_the_results": {"notes": ["At Al4, a coarser mesh of k-points changes the gradient by 8%.", "By Löwdin's projections, Al1's p orbital along the axis of Vzz holds 0.90 electrons, and the two across it 0.84 each on average; Al2's p orbital along the axis of Vzz holds 0.82 electrons, and the two across it 0.67 each on average; Al3's p orbital along the axis of Vzz holds 0.82 electrons, and the two across it 0.67 each on average. These counts move charge from anions to cations, so they compare only between sites with like neighbours, and to about 0.03 electron. In our tests an imbalance of under 0.2 electron followed the gradient poorly.", "At La, Ag1 and Ag2, a coarser mesh of k-points may change the gradient by up to a quarter, or by 0.04 × 10²¹ V/m² where it is small.", "The remaining notes are on the crystal's structure and ground state.", "Another structure of this formula, one from Alexandria in space group Ibam, lies 81 meV per atom below the crystal."]}, "run_times": {"this_property": ["r²SCAN single point with electric field gradients (10 atoms, 1,690 k-points): 9 s on 16 vCPUs (AMD EPYC).", "r²SCAN single point with electric field gradients (10 atoms, 864 k-points): 54 s on 4 vCPUs (Intel Xeon).", "r²SCAN single point (10 atoms, 384 k-points): 72 s on 4 vCPUs (Intel Xeon).", "Together these used 11 vCPU-minutes."]}}